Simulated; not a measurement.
{"formula": "SrPd3In2", "space_group": "P6_3/mmc", "property": "relaxed structure and formation energy", "method": {"name": "r²SCAN", "program": "dft", "known_error": "On alloys and other crystals with few anions or none in our tests, it missed measured formation enthalpies by 0.05 eV per atom and volumes by 1.5% on average. Its competing phases and elements may have used any of our builds. Put on one zero, their energies agreed within 0.13 meV per atom in nine of ten, but about one magnetic run in fifty ended in another state."}, "notes": ["A learned potential took the relaxation's first steps, and DFT finished it. No distortion of lower symmetry was looked for, except any that an order of spins or orbitals brings, so the crystal may be unstable against one.", "The hull is built from a list of measured and predicted phases of these elements, in the same method. Most of those were relaxed by a learned potential and then loosely by DFT, which in a few left the potential's cell as it was.", "In our tests the cohesive energies of 22 transition metals missed by 0.4 eV per atom on average, and a compound carries its elements' errors in proportion.", "The states at the Fermi level are averaged over about 0.1 eV.", "A label such as Pd1 counts that element's sites, in the structure's order.", "The formation energy is relative to fcc Sr (ferromagnetic in r²SCAN, unlike the real metal; the moments lower that metal by about 8 meV per Sr atom), fcc Pd (ferromagnetic in r²SCAN, unlike the real metal; the moments lower that metal by about 10 meV per Pd atom) and tetragonal In."], "structure": {"cell": {"a": 4.595, "c": 13.92}, "sites": [["Sr", "2b", 0, 0, 0.25], ["Pd", "2a", 0, 0, 0], ["Pd", "4f", "1/3", "2/3", 0.1151], ["In", "4f", "1/3", "2/3", 0.5799]], "relaxed_in": "r²SCAN", "before_relaxation": {"source": "a calculated one from the Alexandria database", "space_group": "P6_3/mmc", "cell": {"a": 4.653, "c": 13.779}, "sites": [["Sr", "2b", 0, 0, 0.25], ["Pd", "2a", 0, 0, 0], ["Pd", "4f", "1/3", "2/3", 0.1185], ["In", "4f", "1/3", "2/3", 0.5808]]}}, "values": {"formation_energy_eV_per_atom": -0.655, "energy_above_hull_meV_per_atom": 64, "cohesive_energy_eV_per_atom": 3.8, "band_gap_eV": 0.0, "states_at_fermi_level_per_eV_per_atom": 0.43, "unenhanced_sommerfeld_coefficient_mJ_per_K2_per_mol_of_atoms": 1.02, "density_g_per_cm3": 8.31, "volume_Å3_per_atom": 21.21, "magnetic_order": "none", "dimensions_of_bonding": 3, "is_polar": false, "nearest_neighbours_Å": {"Pd–In": 2.7, "Sr–Pd": 3.25}, "neighbours": {"Sr": "8 Pd (6 at 3.25 and 2 at 3.48 Å) and 6 In at 3.56 Å", "Pd1": "6 In at 2.88 Å, 6 Pd at 3.10 Å and 2 Sr at 3.48 Å", "Pd2": "4 In (3 at 2.70 and 1 at 2.71 Å), 3 Pd at 3.10 Å and 3 Sr at 3.25 Å", "In": "7 Pd (3 at 2.70, 1 at 2.71 and 3 at 2.88 Å), 3 In at 3.46 Å and 3 Sr at 3.56 Å"}, "lowest_mixture_of_other_formulas": [{"formula": "SrPd4In2", "space_group": "I4/mcm", "share_of_atoms": 0.583, "formation_energy_eV_per_atom": -0.659, "structure_is_by_analogy": true}, {"formula": "SrPd2In2", "space_group": "P4/nmm", "share_of_atoms": 0.417, "formation_energy_eV_per_atom": -0.686, "structure_is_from": "Alexandria"}], "energy_above_that_mixture_meV_per_atom": 15}, "notes_on_the_results": {"notes": ["The crystal lies 64 meV per atom above another structure of this formula, one from our own calculations in space group P6mm. That structure has a formation energy of −0.719 eV per atom and 21.2 Å³ per atom, and is listed with 6 atoms in its primitive cell. On its own mesh of k-points, that structure's gap is zero in r²SCAN.", "No lower state came from starting with parallel spins."]}, "run_times": {"relaxation_and_ground_state": ["The learned potential PET-MAD, first guess at the structure, which DFT may not use (12 atoms): 12 s on 4 vCPUs (AMD EPYC).", "r²SCAN single point, 5 runs (12 atoms): from 11 s (192 k-points, light settings) to 34 s (484 k-points) on 4 vCPUs (Intel Xeon), summing to 1.7 min.", "r²SCAN relaxation, 2 runs (12 atoms): 14 s (484 k-points, 5 steps) and 16 s (192 k-points, 6 steps) on 16 vCPUs.", "r²SCAN single point with band energies (12 atoms, 243 k-points, bands at 90 k-points): 14 s on 16 vCPUs (Intel Xeon).", "Together these used 19 vCPU-minutes."]}}